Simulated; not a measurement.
{"material": "amorphous Hf₆₀La₂₂Sc₁₈ oxide", "family": "amorphous high-κ oxides", "design": {"base": "Hf", "second": "La", "second_percent": 22, "third": "Sc", "third_percent": 18, "fourth": null, "fourth_percent": 0, "nitrogen": 0}, "nominal_atomic_percent": {"Hf": 21.43, "La": 7.86, "O": 64.29, "Sc": 6.43}, "method": "One cell of this glass, which learned potentials quenched from the melt and DFT then relaxed. One cell's values scatter about the glass's. Springs kept the hot anions from pairing. So fast a quench leaves more disorder than a real glass has, and the composition may really crystallise or unmix. VASP then calculated the cells in r²SCAN+rVV10 at one k-point, without spin. A cell counts as relaxed if no force is over 0.15 eV/Å. A learned potential proposes how the ions follow a strain or a field, and directions in which it slides are pinned. That can leave one cell's modulus a fifth too high. The moduli are Voigt's averages, an upper bound. Neighbours are counted within 1.32 times the cation's usual distance to its three nearest anions, and their means are over the cations. The mean bond length averages each kind of bond's median. The formation energy is from the elements' crystals and molecules, whose runs had their own cutoff and k-meshes, with no correction. The electrons' responses are plain r²SCAN's. The spectrum is of independent electrons on a finer mesh, with the empty bands raised by HSE06's shift. Tauc's line is fitted where α is 30,000 to 200,000 per cm, and no gap is given where it ends well below the cells' lowest transitions. The index is at 633 nm, from ε∞ in a finite field, with that spectrum's dispersion.", "check_against_measurements": {"summary": "Against measurements on dense films and bulk glasses of oxides and oxynitrides, this method's mean error, and its root-mean-square error in a change, were: density 1% low and 5% (45 cases); Young's modulus 18% low and 21% (29 cases); index 1% high and 3% (34 cases); dielectric constant κ 3% low and 37% (76 cases); Tauc gap 13% low and 23% (31 cases, and 1 with no value). Over amorphous materials of all sorts, they were 1% high and 2% for 50 bond lengths, and 1% high and 13% for 53 coordination numbers. No formation energy or thermal conductivity was compared.", "properties": {"density": {"bar": "met", "least_change_taken_as_resolved": "12%"}, "Young's modulus": {"bar": "missed, with an error in a change of 21% (23% among films), against a bar of 11% and 64% for predicting no change", "least_change_taken_as_resolved": "26%"}, "refractive index": {"bar": "missed, with an error in a change of 4.1% among films, against a bar of 3.5% and 19% for predicting no change", "least_change_taken_as_resolved": "7%"}, "dielectric constant κ": {"bar": "missed, with an error in a change of 37% (45% among films), against a bar of 15% and 90% for predicting no change", "least_change_taken_as_resolved": "57%"}, "Tauc gap": {"bar": "missed, with an error in a change of 23%, against a bar of 9% and 39% for predicting no change", "least_change_taken_as_resolved": "26%"}, "mean bond length": {"bar": "missed, with an error in a change of 2.7% among films, against a bar of 2% and 22% for predicting no change", "least_change_taken_as_resolved": "4%"}, "mean coordination number": {"bar": "missed, with an error in a change of 13% (15% among films), against a bar of 10% and 69% for predicting no change", "least_change_taken_as_resolved": "17%"}}}, "atoms_in_the_cell": {"Hf": 21, "La": 8, "O": 63, "Sc": 6}, "density_g_per_cm3": 8.012, "youngs_modulus_gpa": 135.283, "mean_coordination": 6.829, "mean_bond_length_angstrom": 2.22, "formation_energy_ev_per_atom": -3.774, "bulk_modulus_gpa": 131.578, "shear_modulus_gpa": 50.91, "failures": [], "structure_from_the_learned_potential": {"cubic_cell_side_angstrom": 10.861, "positions_angstrom": {"Hf": [[0.937, 3.018, 7.644], [4.967, 3.252, 7.217], [3.238, 1.303, 10.3], [7.047, 3.591, 9.634], [9.686, 1.183, 3.854], [7.914, 6.406, 10.846], [2.376, 4.58, 1.777], [7.533, 6.526, 3.327], [2.351, 2.516, 4.614], [3.506, 10.499, 2.722], [5.451, 6.453, 8.301], [7.787, 3.433, 1.908], [3.032, 4.518, 9.522], [4.16, 5.307, 4.785], [9.496, 8.918, 0.995], [6.657, 0.699, 0.102], [7.307, 9.989, 2.851], [1.781, 7.61, 3.139], [6.377, 1.837, 4.446], [1.639, 9.492, 0.254], [10.387, 8.637, 8.686]], "La": [[9.477, 8.676, 5.448], [8.326, 1.102, 7.173], [5.267, 8.554, 5.43], [8.432, 5.304, 6.916], [4.899, 7.31, 1.316], [1.449, 6.229, 6.818], [10.4, 2.188, 10.703], [10.579, 4.808, 4.07]], "O": [[0.914, 5.935, 2.272], [7.829, 10.18, 0.806], [1.037, 4.944, 9.024], [0.58, 7.334, 4.685], [10.508, 10.854, 5.292], [8.56, 4.17, 0.06], [7.947, 1.701, 9.762], [3.514, 6.874, 5.766], [4.661, 0.697, 0.852], [1.76, 1.655, 6.401], [0.378, 2.551, 4.003], [8.64, 8.268, 9.853], [3.383, 6.446, 8.556], [2.912, 10.208, 9.59], [7.0, 7.287, 7.174], [6.634, 10.042, 6.865], [6.91, 1.208, 2.311], [7.476, 8.447, 4.253], [5.698, 6.454, 4.012], [7.679, 0.217, 4.553], [2.957, 3.885, 7.559], [9.104, 9.772, 7.682], [3.527, 3.251, 0.331], [3.053, 8.737, 1.504], [6.111, 7.325, 10.12], [10.14, 2.19, 8.291], [10.046, 7.066, 7.529], [8.718, 4.949, 2.752], [8.807, 6.306, 4.899], [8.45, 2.538, 4.813], [3.382, 6.156, 2.906], [6.268, 2.85, 0.496], [9.407, 10.107, 2.797], [2.105, 0.439, 1.066], [6.659, 5.631, 1.404], [1.727, 2.327, 9.465], [3.503, 10.098, 6.698], [5.33, 9.366, 2.78], [6.172, 3.499, 3.243], [7.13, 3.257, 7.664], [2.202, 0.609, 3.965], [4.91, 8.447, 8.003], [9.379, 2.177, 1.982], [4.713, 1.045, 3.603], [5.12, 4.449, 9.145], [3.209, 3.155, 2.86], [0.79, 3.992, 0.698], [5.818, 1.529, 6.39], [0.537, 8.629, 1.811], [1.245, 7.923, 9.769], [5.451, 5.156, 6.57], [7.813, 7.887, 1.785], [7.517, 5.51, 9.06], [2.837, 5.845, 0.25], [4.541, 1.777, 8.777], [1.099, 8.974, 7.235], [10.771, 4.397, 6.521], [6.125, 10.421, 9.444], [10.595, 10.059, 10.49], [9.84, 6.827, 0.502], [4.294, 3.238, 5.284], [2.85, 9.101, 4.114], [2.11, 4.647, 4.807]], "Sc": [[1.756, 10.458, 5.709], [2.93, 8.673, 8.245], [0.647, 5.973, 10.806], [4.861, 2.452, 1.952], [7.13, 8.893, 8.491], [5.052, 0.011, 7.737]]}}, "structure_relaxed_by_dft": {"cubic_cell_side_angstrom": 10.835, "positions_angstrom": {"Hf": [[0.933, 3.013, 7.641], [4.957, 3.236, 7.2], [3.224, 1.303, 10.277], [7.033, 3.577, 9.602], [9.659, 1.186, 3.854], [7.896, 6.387, 10.823], [2.383, 4.555, 1.761], [7.51, 6.516, 3.321], [2.353, 2.496, 4.61], [3.493, 10.484, 2.701], [5.459, 6.439, 8.261], [7.769, 3.429, 1.897], [3.055, 4.543, 9.486], [4.162, 5.286, 4.765], [9.471, 8.904, 0.995], [6.628, 0.699, 0.108], [7.284, 9.98, 2.849], [1.781, 7.598, 3.119], [6.343, 1.859, 4.448], [1.639, 9.473, 0.245], [10.37, 8.622, 8.671]], "La": [[9.426, 8.649, 5.46], [8.312, 1.092, 7.133], [5.246, 8.54, 5.413], [8.427, 5.265, 6.895], [4.9, 7.296, 1.336], [1.442, 6.218, 6.789], [10.386, 2.123, 10.679], [10.554, 4.785, 4.03]], "O": [[0.918, 5.93, 2.24], [7.818, 10.171, 0.81], [1.039, 4.907, 9.002], [0.572, 7.328, 4.665], [10.446, 0.023, 5.327], [8.534, 4.174, 0.058], [7.92, 1.683, 9.74], [3.523, 6.853, 5.761], [4.635, 0.691, 0.873], [1.771, 1.643, 6.396], [0.377, 2.538, 4.005], [8.625, 8.245, 9.839], [3.381, 6.425, 8.522], [2.93, 10.183, 9.565], [6.997, 7.285, 7.146], [6.623, 10.02, 6.858], [6.875, 1.226, 2.309], [7.451, 8.427, 4.24], [5.669, 6.448, 3.983], [7.644, 0.234, 4.549], [2.954, 3.858, 7.534], [9.073, 9.746, 7.679], [3.526, 3.261, 0.322], [3.037, 8.715, 1.501], [6.097, 7.297, 10.097], [10.098, 2.198, 8.273], [10.018, 7.047, 7.516], [8.697, 4.953, 2.717], [8.777, 6.274, 4.882], [8.42, 2.564, 4.786], [3.374, 6.119, 2.892], [6.244, 2.85, 0.488], [9.387, 10.081, 2.815], [2.081, 0.451, 1.054], [6.631, 5.612, 1.405], [1.704, 2.28, 9.444], [3.494, 10.066, 6.679], [5.319, 9.348, 2.757], [6.137, 3.514, 3.226], [7.125, 3.244, 7.631], [2.171, 0.597, 3.939], [4.907, 8.431, 7.992], [9.349, 2.164, 1.98], [4.695, 1.039, 3.613], [5.119, 4.434, 9.109], [3.187, 3.112, 2.844], [0.781, 3.96, 0.708], [5.796, 1.513, 6.389], [0.536, 8.615, 1.806], [1.259, 7.908, 9.735], [5.46, 5.133, 6.544], [7.789, 7.87, 1.776], [7.491, 5.5, 9.028], [2.825, 5.845, 0.243], [4.55, 1.784, 8.782], [1.09, 8.963, 7.222], [10.75, 4.383, 6.491], [6.094, 10.379, 9.442], [10.572, 10.048, 10.459], [9.821, 6.822, 0.504], [4.306, 3.217, 5.256], [2.861, 9.074, 4.104], [2.122, 4.626, 4.785]], "Sc": [[1.742, 10.428, 5.705], [2.928, 8.643, 8.228], [0.638, 5.94, 10.797], [4.847, 2.455, 1.946], [7.121, 8.877, 8.483], [5.033, 0.006, 7.732]]}}, "run_times": ["melt and quench on the learned potential PET-MAD-S 1.6 (with VASP's single points, to correct its pressure), 6 runs (98 atoms): 9,657 to 18,863 s each on 4 vCPUs (AMD EPYC).", "r²SCAN+rVV10 relaxation in VASP, 6 runs (98 atoms): 569 to 5,859 s each on 16 vCPUs (AMD EPYC, Intel Xeon).", "r²SCAN response to a field in VASP, 3 runs (98 atoms): 1,635 to 3,005 s each on 16 vCPUs (AMD EPYC, Intel Xeon).", "r²SCAN+rVV10 force constants in VASP, 3 runs (98 atoms): 934 to 1,241 s each on 16 vCPUs (AMD EPYC).", "r²SCAN+rVV10 elastic constants in VASP, 5 runs (98 atoms): 1,159 to 2,411 s each on 16 vCPUs (AMD EPYC, Intel Xeon).", "HSE06 levels in VASP, 3 runs (98 atoms): 340 to 656 s each on 16 vCPUs (AMD EPYC).", "r²SCAN optical spectrum in VASP, 3 runs (98 atoms): 931 to 1,167 s each on 16 vCPUs (AMD EPYC)."]}